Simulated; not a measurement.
{"formula": "AuScO3", "space_group": "Cmmm", "property": "band gap under pressure", "method": {"name": "r²SCAN, from cells of slightly less and more volume with the shape and atoms relaxed, at 0 K", "program": "dft", "known_error": "In our tests of r²SCAN on nine mostly stiff crystals without moments, the gap's dE/d ln V was on average 1.0 eV from the measured one and its dE/dP 7 meV per GPa, though a soft crystal's error per GPa can be many times that."}, "notes": ["The slopes leave out spin–orbit coupling, which can change them."], "caution": "Some of these results are doubtful; see the notes after them.", "structure": {"cell": {"a": 8.07, "b": 10.085, "c": 3.159}, "sites": [["Au", "2a", 0, 0, 0], ["Au", "2b", 0.5, 0, 0], ["Sc", "4f", 0.25, 0.25, 0.5], ["O", "4j", 0, 0.1312, 0.5], ["O", "8p", 0.1697, 0.3604, 0]], "relaxed_in": "r²SCAN", "starting_structure": "a calculated one from the Alexandria database"}, "values": {"gap_slope_with_pressure_meV_per_GPa": -2.7, "gap_slope_with_log_volume_eV": 0.41, "least_direct_gap_slope_with_log_volume_eV": 0.18, "hydrostatic_bulk_modulus_GPa": 154}, "ground_state": {"method": "r²SCAN", "program": "dft", "energy_above_hull_meV_per_atom": 49, "band_gap_eV": 1.0, "band_gap_with_spin_orbit_eV": 1.0, "magnetic_order": "none"}, "notes_on_the_results": {"notes": ["With 2% less and more volume (steps of 0.02 in ln V), and the shape and atoms relaxed, the pressure changes by +3.21 and −2.94 GPa, which is a bulk modulus of 154 GPa. Each 1% of volume changes a by 0.59%, b by 0.15% and c by 0.26%.", "The r²SCAN gap changes by −9 meV when squeezed and by +8 meV when stretched, so dE/d ln V is 0.41 eV and dE/dP is −2.7 meV per GPa.", "The least direct gap changes by −3 meV when squeezed and by +4 meV when stretched, so its dE/d ln V is 0.18 eV and its dE/dP is −1.2 meV per GPa.", "A slope of under 1 eV in the volume is within the method's error, so even its sign is unsure.", "The remaining notes are on the crystal's structure and ground state.", "In our tests on compounds of Rh, Ir, Pd, Pt or Au with oxygen or a halogen, so narrow a gap in r²SCAN was typically 45 to 65% narrower than HSE06's, which may itself be too wide."]}, "run_times": {"this_property": ["r²SCAN relaxation in a fixed cell, 6 runs (10 atoms, 300 k-points): from 7 s (1 step) to 14 s (4 steps) on 16 vCPUs (AMD EPYC), summing to 53 s.", "r²SCAN single point with band energies, 3 runs (10 atoms, bands at 60 k-points): from 11 s (72 k-points) to 15 s (160 k-points) on 4 vCPUs (AMD EPYC), summing to 38 s.", "Together these used 17 vCPU-minutes."]}}